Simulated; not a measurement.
{"formula": "Ba2ZrO4", "space_group": "I4/mmm", "property": "point defect", "of": {"defect": "Cl on O's site", "site": ["O", "4e", 0, 0, 0.1572]}, "method": {"name": "HSE06 supercell at one k-point, with the atoms held where r²SCAN left them after a search in PBEsol, and corrected for its size", "program": "VASP 6.6.1, with our DFT code for the band gap and the permittivities, and pydefect 0.10.1 for the correction", "known_error": "Twenty donors' levels were 0.13 eV from measured ones on average, but the eight deeper than 0.1 eV were 0.3 off and the worst 1.2."}, "notes": ["A DX centre isn't ruled out, since the search has missed that deep state of charge −1 in other such donors. Only the nearest neighbours are listed, so longer bonds may be left out.", "The remaining notes are on the crystal's structure and ground state.", "The gap in r²SCAN is typically 20 to 30% too narrow, by our tests."], "caution": "Some of these results are doubtful; see the notes after them.", "values": {"host_band_gap_eV": 4.6, "stable_charges": [1, 0], "further_charges_may_be_stable": true, "transition_levels": [{"charges": "+1/0", "above_valence_band_eV": 4.6, "below_conduction_band_eV": 0.0, "kind": "shallow donor"}]}, "structure": {"cell": {"a": 4.196, "c": 13.474}, "sites": [["Ba", "4e", 0, 0, 0.3527], ["Zr", "2a", 0, 0, 0], ["O", "4c", 0, 0.5, 0], ["O", "4e", 0, 0, 0.1572]], "relaxed_in": "r²SCAN", "starting_structure": "a calculated one from the Materials Project"}, "ground_state": {"method": "r²SCAN", "program": "our DFT code", "energy_above_hull_meV_per_atom": 0, "magnetic_order": "none"}, "notes_on_the_results": {"notes": ["Charges from +1 to −1 were calculated, in a supercell of 63 atoms whose images lie 11.2 Å apart. There, at one mean-value k-point, away from Γ, VASP relaxed eight defect structures with PBEsol, and then, with r²SCAN, the best at each charge that the defect held. A relaxation stops, often at its first step in the second functional, once it is predicted to gain under 4 meV more in the first or 8 meV in the second, and that gain is counted. One that runs out of steps may have up to 50 meV left. The size correction (after Kumagai and Oba) uses a static permittivity of 20 to 44 by axis. Of two sites it is on the one that is lowest at a charge of +1, by 2.30 eV in PBEsol. Its other charges were started only there, and on another site its levels may differ.", "VASP then ran HSE06 on two of the defect's structures and on the perfect cell, with the atoms held. Those are the states that were stable in r²SCAN or might become so, and the hybrid hasn't tested any other charge. The valence-band top is the perfect cell's highest level, moved by r²SCAN's step from its k-point to the true top, and the gap of 4.6 eV is HSE06's by our DFT code.", "As the Fermi level rises through the gap, the defect's charge goes from +1 to 0. (+1/0) is shallow: no deeper state of its electron was found, and a hydrogen-like model with a calculated band mass of 0.55 free-electron masses binds it by under 0.01 eV. No negative state was found to be stable in the gap.", "Counting from the valence-band top, the study from r²SCAN's energies, in the same gap, has (+1/0) shallow, under 0.01 eV from the conduction-band bottom by a hydrogen-like model.", "At a charge of +1, it has 1 Zr at 2.62 Å, 5 Ba at 2.77 to 3.10 Å and 4 O at 3.10 to 3.14 Å, where O had 1 Zr at 2.12 Å, 5 Ba at 2.63 to 2.97 Å and 4 O at 2.98 Å.", "In HSE06 some of the charge is in a band at a charge of 0, so that state is left out.", "These further numbers aren't settled. A state at a charge of 0 isn't counted, since some of the charge is in a band. If it is counted, then by HSE06's own states, at +1 and 0, (+1/0) lies 0.26 eV inside the conduction band. The energy of so spread an electron depends on the cell. At its one k-point, the perfect crystal's lowest empty level lies 0.58 eV above the conduction-band bottom, and the electron gains up to 0.12 eV by exchange with itself.", "A shallow level's depth isn't the hybrid's own, since the model takes its mass and permittivity from the study in r²SCAN. HSE06 often makes so wide a gap too narrow, by a few tenths of an eV or, in the widest, by over 2 eV, so levels may lie further from one edge or both than is given, and one just inside the true gap may be missed."]}, "run_times": {"this_property": ["Our DFT code, r²SCAN single point (7 atoms, 72 k-points): 6 s on 4 vCPUs (AMD EPYC).", "Our DFT code, HSE06 single point with band energies (7 atoms, 75 k-points, bands at 3 k-points): 19 s on 16 vCPUs (AMD EPYC).", "Our DFT code, r²SCAN single point with band energies (7 atoms, 147 k-points, bands at 4 k-points): 6 s on 4 vCPUs (AMD EPYC).", "Our DFT code, r²SCAN DFPT Γ-point phonons, permittivity and Born charges with their ground state (7 atoms, 72 k-points, 72-point k-mesh for the density and further k-points of its own for the field's response): 48 s on 4 vCPUs (Intel Xeon Platinum 8259CL).", "pydefect, finite-size charge corrections, 9 runs: 2 to 3 s each on 4 vCPUs (AMD EPYC), summing to 20 s.", "Its runs, timed or not, include those on the perfect crystal, and the semilocal search for the defect's structures."]}}